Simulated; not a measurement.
{"formula": "Li4Pb3O8", "space_group": "R-3m", "property": "relaxed structure and formation energy", "method": {"name": "r²SCAN", "program": "dft", "known_error": "On oxides and halides in our tests, it missed measured formation enthalpies by 0.07 eV per atom and volumes by 1% on average. Its competing phases and elements may have used any of our builds. Put on one zero, their energies agreed within 0.13 meV per atom in nine of ten, but about one magnetic run in fifty ended in another state."}, "notes": ["A learned potential took the relaxation's first steps, and DFT finished it. No distortion of lower symmetry was looked for, except any that an order of spins or orbitals brings, so the crystal may be unstable against one.", "The values with spin–orbit coupling rest on a further run, with no atom moved. All the others leave it out. In our tests on four compounds of Pb, formation energies lay 0.12 eV per atom below measured enthalpies on average without the coupling, and 0.03 below with it.", "The hull is built from a list of measured and predicted phases of these elements, in the same method. Most of those were relaxed by a learned potential and then loosely by DFT, which in a few left the potential's cell as it was.", "Without spin–orbit coupling, which lowers free atoms of Tl, Pb, Bi and Po, the cohesive energy is too high.", "A label such as Li1 counts that element's sites, in the structure's order.", "The formation energy is relative to bcc Li, fcc Pb and O₂ molecules.", "Our list of phases has no other structure of this formula, so none was compared.", "The gap in r²SCAN is typically 20 to 30% too narrow, by our tests."], "values": {"formation_energy_eV_per_atom": -1.414, "energy_above_hull_meV_per_atom": 45, "cohesive_energy_eV_per_atom": 3.91, "band_gap_eV": 1.58, "gap_is_direct": true, "least_direct_gap_eV": 1.58, "density_g_per_cm3": 6.84, "volume_Å3_per_atom": 12.59, "magnetic_order": "none", "formation_energy_with_spin_orbit_eV_per_atom": -1.366, "band_gap_with_spin_orbit_eV": 1.58, "least_direct_gap_with_spin_orbit_eV": 1.58, "dimensions_of_bonding": 3, "is_polar": false, "nearest_neighbours_Å": {"Li–O": 1.86, "Pb–O": 2.18, "Li–Li": 2.21}, "neighbours": {"Li1": "6 O at 2.33 Å [LiO₆ octahedron, angles 85 to 95°]", "Li2": "2 Li at 2.21 Å and 6 O at 2.23 Å [LiO₆ octahedron, angles 85 to 95°]", "Li3": "4 O (1 at 1.86 and 3 at 2.17 Å) and 1 Li at 2.21 Å [LiO₄ tetrahedron, uneven bonds, angles 99 to 119°]", "Pb": "6 O (4 at 2.18 and 2 at 2.21 Å) [PbO₆ octahedron, angles 86 to 94°]", "O1": "1 Li at 1.86 Å and 3 Pb at 2.21 Å", "O2": "3 Li (1 at 2.17, 1 at 2.23 and 1 at 2.33 Å) and 2 Pb at 2.18 Å"}, "shortest_distances_of_other_pairs_Å": {"Li–Pb": 3.22, "Pb–Pb": 3.22}, "lowest_mixture_of_other_formulas": [{"formula": "Li2PbO3", "space_group": "C2/c", "share_of_atoms": 0.8, "formation_energy_eV_per_atom": -1.583, "structure_is_from": "the Materials Project"}, {"formula": "PbO2", "space_group": "P4_2/mnm", "share_of_atoms": 0.2, "formation_energy_eV_per_atom": -0.964, "structure_is_from": "the Materials Project"}], "energy_above_that_mixture_meV_per_atom": 45}, "structure": {"cell": {"a": 6.434, "c": 15.8}, "sites": [["Li", "3a", 0, 0, 0], ["Li", "3b", 0, 0, 0.5], ["Li", "6c", 0, 0, 0.3601], ["Pb", "9d", 0.5, 0, 0.5], ["O", "6c", 0, 0, 0.2423], ["O", "18h", 0.1629, 0.8371, 0.0928]], "relaxed_in": "r²SCAN", "before_relaxation": {"source": "a calculated one from the Alexandria database", "space_group": "R-3m", "cell": {"a": 6.516, "c": 16.087}, "sites": [["Li", "3a", 0, 0, 0], ["Li", "3b", 0, 0, 0.5], ["Li", "6c", 0, 0, 0.3606], ["Pb", "9d", 0.5, 0, 0.5], ["O", "6c", 0, 0, 0.2422], ["O", "18h", 0.1631, 0.8369, 0.0927]]}}, "notes_on_the_results": {"notes": ["Through its 6 O, Li1 shares edges with 6 Pb, and corners with 12 Li (Li–O–Li 112 to 173°). Through its 6 O, Li2 shares faces with 2 Li, edges with 6 Pb, and corners with 6 Li (Li–O–Li 173°). Through its 4 O, Li3 shares a face with 1 Li, and corners with 3 Li (Li–O–Li 112°) and 9 Pb. Through its 6 O, Pb shares edges with 4 Li and 4 Pb, and corners with 6 Li.", "The relaxed crystal is itself among the listed phases, one from Alexandria.", "No moments survive from a start with parallel spins.", "The band gap is direct, at Γ."]}, "run_times": {"relaxation_and_ground_state": ["The learned potential PET-MAD, first guess at the structure, which DFT may not use (15 atoms): 13 s on 4 vCPUs (AMD EPYC).", "r²SCAN single point, 3 runs (15 atoms): from 5 s (3×3×3 k-mesh) to 7 s (6×6×6 k-mesh) on 4 vCPUs, summing to 19 s.", "r²SCAN relaxation (15 atoms, 4×4×4 k-mesh, 6 steps): 19 s on 4 vCPUs (Intel Xeon Platinum 8488C).", "r²SCAN single point with band energies, 2 runs (15 atoms, 4×4×4 k-mesh): 7 s (bands at 3 k-points) and 9 s (bands at 60 k-points) on 4 vCPUs.", "r²SCAN+SOC single point with band energies (15 atoms, 3×3×3 k-mesh, bands at 9 k-points): 7 s on 16 vCPUs (Intel Xeon).", "Together these used 6.3 vCPU-minutes."]}}